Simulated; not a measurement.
{"formula": "Rb2SrBe2H8", "space_group": "R-3m", "property": "Bader charges", "method": {"name": "r²SCAN+rVV10, with Bader's analysis of the density", "program": "our DFT code", "known_error": "In our tests on over 100 crystals, our DFT code's and VASP's mean charges of an element differed by 0.01 e in the median, and by about 0.3 e at most, in perchlorates, where our DFT code's match a calculation with all the electrons."}, "notes": ["A Bader charge is not an oxidation state: in a salt it's usually smaller, and in an alloy it also counts how the atoms share the space.", "Our own script averages the atoms' charges, and gives any maximum of the density on a bond between two like atoms of a non-metal or metalloid to those atoms.", "The remaining notes are on the crystal's structure and ground state.", "The gap in r²SCAN+rVV10 is typically 20 to 30% too narrow, by our tests."], "values": {"mean_charges_e": {"Rb": 0.79, "Sr": 1.59, "Be": 1.62, "H": -0.8}, "mean_basin_volumes_Å3": {"Rb": 24.5, "Sr": 19.4, "Be": 2.2, "H": 12.5}}, "structure": {"cell": {"a": 5.243, "c": 21.766}, "sites": [["Rb", "6c", 0, 0, 0.2038], ["Sr", "3a", 0, 0, 0], ["Be", "6c", 0, 0, 0.3979], ["H", "6c", 0, 0, 0.3315], ["H", "18h", 0.1509, 0.8491, 0.5795]], "relaxed_in": "r²SCAN+rVV10", "starting_structure": "a calculated one, made by putting other elements into a structure from the Materials Project or the Crystallography Open Database and relaxing it with the learned potential PET-OMat"}, "ground_state": {"method": "r²SCAN+rVV10", "program": "our DFT code", "energy_above_hull_meV_per_atom": 31, "magnetic_order": "none"}, "run_times": {"this_property": ["Our DFT code, r²SCAN+rVV10 single point with Bader charges (13 atoms, 245 k-points): 21 s on 4 vCPUs (Intel Xeon)."]}}